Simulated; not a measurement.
{"step": "Ru(MeCp)2* + O* → Ru(MeCp)* + cyclo[C(CH3)(O)CHCHCHCH]*", "covered_by": "O*, 12 in the cell, or 7.5 a nm²", "abbreviations": {"MeCp": "methylcyclopentadienyl, C6H7"}, "face": "Ru(0001)", "about": "Part of a network of reactions for the thermal atomic layer deposition of Ru on itself. The slab was cut from the crystal at rev-vdW-DF2's lattice (a = 2.711, c = 4.276 Å), and is 6.4 Å thick, with its lowest 50% of atoms held. In rev-vdW-DF2's tests of this slab with Cl, CO and an adatom, a finer k-mesh than the energies' moved an energy of adsorption by up to 0.01 eV (0.5%), a wider cell (where the site was the same) by 0.01 eV (0.6%), and more held layers by 0.07 eV (3.3%), where the percentages are of those energies' mean size.", "method": "Plane-wave PAW DFT in our DFT code. rev-vdW-DF2 made the structures and vibrations, from starts that learned potentials proposed, and r²SCAN+rVV10, optB88-vdW and RPBE are single points on those structures. optB88-vdW is close kin to rev-vdW-DF2, so their agreement shows little. RPBE has no dispersion, so it binds large fragments too weakly, to the slab and to each other. A star marks what is adsorbed. Energies are electronic, with no zero-point energy unless they say so. PET-MAD ran with D3 dispersion. The slab is Ru100, with its lowest 50 atoms held, in a cell of 1.59 nm² by 27.5 Å, with a dipole correction. Its k-mesh is 2×2 shifted for structures and 3×3 shifted for energies, which are extrapolated from a Gaussian smearing of 0.2 eV. Each energy had a search for lower electronic states. rev-vdW-DF2's also tested for a magnet, and the other methods have spin only where it found one. In a bond or a structure the slab's atoms are marked (s) and the layer's (l), and z is from the slab's highest atom under the layer alone. Atoms count as bonded within 1.22 times the sum of their covalent radii plus 0.1 Å, and hollows of different stacking aren't told apart. Wavenumbers are with the slab held still, so by the reduced mass the stretch of a bond to one of its atoms is too low, by up to about half where that atom is much the lighter. The layer is held still too, so the stretch of a heavy atom's bond to one of its light atoms can be several times too low. The layer's copies are spectators, and whatever the equation names is added to them. Every structure has that same count, which stay whole on the slab but are arranged anew, and its energy is taken against the layer alone, as its own search arranged it, which needn't be the lowest way. What is added can squeeze the spectators into the rest of a small cell, which can cost more than on a wide face at this coverage. Only a metal atom that is added, bare or in a complex, may bond to spectators, and not if one of its ligands is their like. Any other bond to one counts as another species, and so as another step. Whether such a layer would form, or last at a process's temperature, isn't tested here. Each reactant and product is at its lowest found, in a cell of its own with the whole layer. But Ru(MeCp)2* was sought by landing the free molecule, so a lower form may lie behind a barrier. A path may pass through such a form, and the values still count from the given one.", "the_layer_alone_in_rev-vdW-DF2": {"copies_by_their_bonds": {"O to 3 Ru": 12}}, "search": "The learned potential PET-MAD began 64 scans, and refined the lowest. DFT tried 3 of its lowest paths, and a lower one may exist. Moves between sites, of the spectators too, are taken to be faster than the step.", "known_errors": ["Against 15 barriers of small molecules on Ru, Rh, Ir and NiAl, derived from measurements (three are those of functionals that match molecular beams, one of them RPBE), the mean absolute error was 0.41 eV (46% of the mean size) in rev-vdW-DF2, 0.50 (55%) in r²SCAN+rVV10, 0.35 (39%) in optB88-vdW and 0.16 (18%) in RPBE. On average rev-vdW-DF2 put the 7 from the gas 0.56 eV (77%) too low, the 5 splittings on the surface 0.29 eV (31%) too low and the 3 recombinations 0.28 eV (22%) too high. In rev-vdW-DF2, 29 differences between them of over 0.2 eV (0.87 on average) were 58% off, and 86% had the right sign. So rev-vdW-DF2 missed our pass mark (0.2 eV and 25%, with differences under 50% off and 85% right in sign). RPBE met it. Trends between faces are barely tested. No measured case had a halogen, a precursor or a large ligand, or was on Mo or a silicide.", "In all 26 whole reactions that were checked against tabulated enthalpies (of metal halides, carbonyls and RuO₄), all four methods put the way from the gaseous precursor to the film too far uphill, by a mean 1.6 to 1.9 eV a molecule (47% to 57% of the mean size). Their spread doesn't show this error, and how it's shared among the steps is unknown.", "That check is of clean faces. Among spectators only two values were checked, water's binding among O on Ru and CO's barrier to burning among O on Rh (with 0.44 of a layer, against the measured 0.5), and the mean absolute error was 0.18 eV (20% of the mean size) in rev-vdW-DF2, 0.33 (37%) in r²SCAN+rVV10, 0.18 (21%) in optB88-vdW and 0.27 (30%) in RPBE. These are too few for a pass.", "A lower arrangement may exist. A fragment that is no step's reactant has seldom had such a start.", "Of 161 random states and tops on covered faces, a search twice as long from another seed found one lower by over 0.1 eV for 29 (18%), by 1.12 eV at most, and only a higher one for 25. It found one for 1 of the 2 that had none.", "In 14 random cases with no spin in the narrower cells, VASP's r²SCAN+rVV10 gave the saddles' heights over their two ends within 0.008 eV of this program's on average (1.0% of their mean size), and 0.04 eV at worst."], "outcome": "On the lowest proposed path DFT couldn't converge this step's saddle, so the barrier is only an estimate, which may be too high or too low. The top is no stationary point: DFT relaxed it with its reacting coordinates held where PET-MAD's path was highest, and with springs on any other bond within the adsorbate that was about to part. Its distances from the slab were held too, as a first relaxation slid away from that point or was otherwise unsound. ", "in_rev-vdW-DF2": {"apart": {"Ru(MeCp)2*": "C to 1 Ru (×2); C to 2 Ru; H to 1 Ru", "O*": "O to 3 Ru"}, "at_the_top": {"bonds_to_the_slab_Å": {"C9–Ru(s)": [2.25], "C11–Ru(s)": [2.17], "O28–Ru(s)": [1.97, 2.0, 2.05]}, "own_bonds_Å": {"C2–C6": 1.49, "C6–C7": 1.4, "C7–C9": 1.44, "Ru1–C11": 2.32, "C9–C11": 1.48, "C11–H12": 1.18, "Ru1–C13": 2.34, "C6–C13": 1.43, "C11–C13": 1.46, "Ru1–C19": 2.19, "C15–C19": 1.49, "Ru1–C20": 2.16, "C19–C20": 1.44, "Ru1–C22": 2.13, "C20–C22": 1.44, "Ru1–C24": 2.1, "C22–C24": 1.44, "Ru1–C26": 2.12, "C19–C26": 1.44, "C24–C26": 1.44}, "bader_charge_e": -0.35, "bader_charges_e": {"Ru1": 0.6, "C2": 0.04, "C6": 0.0, "C7": -0.05, "C9": -0.16, "C11": -0.29, "C13": -0.15, "C15": 0.03, "C19": -0.05, "C20": -0.1, "C22": -0.09, "C24": -0.06, "C26": -0.07, "O28": -0.83}, "work_function_eV": {"the_layer_alone": 6.06, "with_it": 4.32}, "to_the_nearest_spectators_Å": ["H17–O(l) 2.26", "H10–O(l) 2.28", "H14–O(l) 2.38"]}}, "notes": ["Some of the clean face's values are from a cell of another width.", "The clean face's top is no saddle.", "The two faces' tops are bound in unlike ways, so their difference includes a change of path."], "run_times": ["a search for a fragment's layers with the learned potential PET-MAD (137 atoms): 3,325 s on 16 vCPUs (AMD EPYC).", "anneals by molecular dynamics, and relaxations with a learned potential, and not DFT (112 atoms): 113 s on one shared H100.", "relaxations with a learned potential, and not DFT (112 atoms): 1 s on one shared H100.", "rev-vdW-DF2 relaxation of a slab in our DFT code, 4 runs (112 atoms): 83 to 99 s each on 16 vCPUs (AMD EPYC).", "rev-vdW-DF2 single point on a slab in our DFT code, with a search for lower electronic states, 4 runs (112 to 140 atoms): 66 to 1,435 s each on 16 vCPUs (AMD EPYC, Intel Xeon).", "a search for a fragment's poses with the learned potential PET-MAD (127 atoms): 1,724 s on 16 vCPUs (Intel Xeon).", "a search for a step's saddles with the learned potential PET-MAD, 2 runs (128 to 140 atoms): 7,748 to 8,824 s each on 16 vCPUs (Intel Xeon).", "a search for a fragment's poses among spectators with the learned potential PET-MAD (139 atoms): 541 s on 16 vCPUs (Intel Xeon).", "rev-vdW-DF2 search for a saddle and its ends in our DFT code, with the learned potential PET-MAD choosing the steps (140 atoms): 37,889 s on 16 vCPUs (Intel Xeon).", "r²SCAN+rVV10 single point on a slab in our DFT code, with a search for lower electronic states, 2 runs (112 to 140 atoms): 411 to 711 s each on 16 vCPUs (AMD EPYC, Intel Xeon).", "optB88-vdW single point on a slab in our DFT code, with a search for lower electronic states, 2 runs (112 to 140 atoms): 93 to 249 s each on 16 vCPUs (AMD EPYC, Intel Xeon).", "RPBE single point on a slab in our DFT code, with a search for lower electronic states, 2 runs (112 to 140 atoms): 111 to 186 s each on 16 vCPUs (AMD EPYC, Intel Xeon).", "rev-vdW-DF2 relaxation of a held top in our DFT code, with the learned potential PET-MAD choosing the steps (140 atoms): 250 s on 16 vCPUs (Intel Xeon).", "rev-vdW-DF2 force constants of an adsorbate by finite differences in our DFT code, 5 runs (140 atoms): 1,790 to 5,925 s each on 16 vCPUs (Intel Xeon)."]}